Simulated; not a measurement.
{"formula": "RbKSiTeS2", "space_group": "C2/m", "property": "band gap", "method": {"name": "HSE06, without phonons or spin–orbit coupling, but for the values that name the coupling", "program": "dft", "known_error": "In our tests on 150 semiconductors to which it gave 1 to 4 eV, HSE06 missed the measured gap by 0.3 eV on average, and was up to about 1 eV too narrow in ionic ones."}, "notes": ["The change that spin–orbit coupling makes to the gap is from HSE06 made self-consistent with it.", "In our tests on 16 gaps under 4 eV, HSE06 with the coupling was 0.2 eV narrower than measured on average, and it can be 1 eV narrower in an ionic crystal.", "Coordinates of k are in the reciprocal axes of the conventional cell."], "values": {"band_gap_eV": 3.06, "gap_type": "indirect, but nearly direct", "valence_top_at": "Γ", "conduction_bottom_at": "zone-boundary point k = (1, 0, −0.5)", "least_direct_gap_eV": 3.09, "least_direct_gap_at": "zone-boundary point k = (1, 0, −0.5)", "band_gap_with_spin_orbit_eV": 2.95, "gap_type_with_spin_orbit": "direct, or nearly so", "least_direct_gap_with_spin_orbit_eV": 2.95}, "structure": {"cell": {"a": 14.197, "b": 7.051, "c": 9.83, "beta": 127.95}, "sites": [["Rb", "4i", 0.167, 0, 0.7817], ["K", "4i", 0.4067, 0, 0.6541], ["Si", "4i", 0.1139, 0, 0.1797], ["Te", "4i", 0.3094, 0, 0.2386], ["S", "4g", 0, 0.2297, 0], ["S", "4i", 0.1219, 0, 0.3969]], "relaxed_in": "r²SCAN+rVV10", "starting_structure": "a calculated one from the Open Quantum Materials Database"}, "ground_state": {"method": "r²SCAN+rVV10", "program": "dft", "energy_above_hull_meV_per_atom": 27, "band_gap_eV": 2.46, "band_gap_with_spin_orbit_eV": 2.38, "magnetic_order": "none"}, "run_times": {"this_property": ["HSE06 single point with band energies, 2 runs (12 atoms): 15 s (16 k-points, bands at 1 k-point) and 25 s (30 k-points, bands at 5 k-points) on 16 vCPUs (Intel Xeon).", "HSE06+SOC single point with band energies (12 atoms, 16 k-points, bands at 1 k-point): 83 s on 16 vCPUs (Intel Xeon).", "Together these used 33 vCPU-minutes."]}}